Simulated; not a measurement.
{"formula": "RhGe2", "space_group": "C2/m", "property": "orbital make-up of the electronic states", "method": {"name": "r²SCAN, with Löwdin's projections of the states", "program": "our DFT code", "known_error": "In our tests on 61 crystals, our DFT code and VASP agreed within 0.05 eV on a centre and 1 point on a share nine times in ten, but another choice of orbitals often changes a share by 10 to 60% of itself, and typically moves a centre by 0.1 eV, or by 0.3 for an early metal's d and 0.7 for a metal's p."}, "notes": ["Our DFT code projects the states on free atoms' orbitals, made orthogonal by Löwdin's method, and our own script averages over energy, so counts and shares are approximate.", "A shell's centre is the mean energy of the middle 80% of its filled states, over all its element's atoms, and its marks are the means around their 10% and 90% points. Its count includes its share of the bonds, so a formally empty shell has one too.", "Energies are from the Fermi level, and states are counted down to −12 eV, or −17 for Ge 4s and Ge 4p. A shell may have gaps between its marks, so its centre is a mean and needn't be a level. Weight in a distant band can pull a mark far out, and the centre too.", "Densities of states are of both spins, and are converged to about 5%, except beside narrow peaks and in dips. Those at the Fermi level are averaged over about 0.1 eV, so beside a steep edge they take in its tail.", "The rest of the states lies in shells that aren't named, such as most elements' outer s, or in no orbital, as between the atoms. Most metals' empty p shells aren't projected on, so their neighbours' counts and shares take in part of that weight."], "values": {"filled_shells": {"Rh 4d": {"electrons_per_atom": 8.3, "centre_eV": -3.23, "lower_mark_eV": -5.8, "upper_mark_eV": -1.3}, "Ge 4s": {"electrons_per_atom": 1.4, "centre_eV": -8.71, "lower_mark_eV": -11.7, "upper_mark_eV": -2.8}, "Ge 4p": {"electrons_per_atom": 2.5, "centre_eV": -4.04, "lower_mark_eV": -9.2, "upper_mark_eV": -0.9}}, "states_at_the_fermi_level_per_eV_per_atom": 0.27, "mean_states_per_eV_per_atom_in_ranges_from_the_fermi_level": {"−1.5 to 0 eV": 0.45, "−0.3 to 0 eV": 0.35, "0 to 0.3 eV": 0.26, "0 to 1.5 eV": 0.3}, "shares_at_the_fermi_level_percent": {"Ge 4p": 48, "Rh 4d": 40, "Ge 4s": 9, "the rest": 3}, "states_at_the_fermi_level_per_eV_per_atom_of_its_element": {"Rh 4d": 0.32, "Ge 4s": 0.035, "Ge 4p": 0.2}}, "structure": {"cell": {"a": 8.638, "b": 3.463, "c": 7.51, "beta": 120.05}, "sites": [["Rh", "4i", 0.1547, 0, 0.2001], ["Ge", "4i", 0.1567, 0, 0.5462], ["Ge", "4i", 0.4042, 0, 0.1071]], "relaxed_in": "r²SCAN", "starting_structure": "a calculated one from the Alexandria database"}, "ground_state": {"method": "r²SCAN", "program": "our DFT code", "energy_above_hull_meV_per_atom": 67, "magnetic_order": "none"}, "notes_on_the_results": {"notes": ["Within 1.5 eV of the Fermi level the density of states, per eV and atom and averaged over about 0.1 eV, is highest (0.66) at −1.40 eV. Within 1.5 eV of the Fermi level it is lowest (0.24) at +0.50 eV."]}, "run_times": {"this_property": ["Our DFT code, r²SCAN single point with density of states (6 atoms, 11×11×11 k-mesh, 21×21×21 k-mesh for the density of states): 48 s on 16 vCPUs (AMD EPYC)."]}}